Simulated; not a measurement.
{"formula": "Y2C", "space_group": "R-3m", "property": "relaxed structure and ground state", "method": {"name": "vdW-DF3-opt2", "program": "VASP 6.6.1", "in_general": "The crystal is relaxed with density functional theory in VASP, a plane-wave PAW code, using vdW-DF3-opt2, a nonlocal van der Waals functional, with spin. DFT starts from a learned potential's guess (PET-MAD or PET-OMat) where that lies near the starting structure, and from the starting structure too where the guess goes far. A few collinear magnetic orders are tried wherever a moment survives, and the relaxation keeps the starting symmetry unless such an order lowers it. All this is at 0 K, for perfectly ordered crystals, without zero-point energy, spin–orbit coupling or a Hubbard U. VASP gives the energies, forces and stresses, and our own optimiser moves the atoms and the cell, with the stress corrected for the finite cutoff."}, "caution": "Some of these results are doubtful; see the notes after them.", "values": {"volume_Å3_per_atom": 22.42, "density_g_per_cm3": 4.69, "formation_energy_eV_per_atom": -0.366, "band_gap_eV": 0.0, "magnetic_order": "ferromagnetic", "net_spin_moment_μB_per_formula_unit": 0.33, "largest_atomic_spin_moment_μB": 0.03}, "structure": {"cell": {"a": 3.581, "c": 18.176}, "sites": [["Y", "6c", 0, 0, 0.2594], ["C", "3a", 0, 0, 0]], "relaxed_in": "vdW-DF3-opt2", "starting_structure": "a measured one from the Crystallography Open Database", "before_relaxation": {"space_group": "R-3m", "cell": {"a": 3.625, "c": 17.964}, "sites": [["Y", "6c", 0, 0, 0.2579], ["C", "3a", 0, 0, 0]]}}, "measured": ["Measured at an unlisted temperature: a = 3.625 Å and c = 17.964 Å (Maehlen et al., Journal of Alloys and Compounds 351, 151, 2003; COD 1531888). The relaxed volume is 1.3% smaller. In the measured cell, the relaxed fractional coordinates put every atom within 0.03 Å of its measured place."], "notes_on_the_results": {"notes": ["Relaxed Y₂C: space group R-3m, 3 atoms in the primitive cell, 22.42 Å³ per atom, 4.69 g/cm³", "Neighbours: Y has 3 C at 2.47 Å and 9 Y (3 at 3.39 and 6 at 3.58 Å). C has 6 Y at 2.47 Å [CY₆ octahedron, angles 87 to 93°].", "The strongest bonds, judged by their lengths, form layers, and the shortest contact between those is Y–Y at 3.96 Å.", "Formation energy: −0.366 eV per atom, from hcp Y (space group P6_3/mmc) and graphite (space group P6_3/mmc).", "Magnetism: undecided, since the lowest states are too close to rank with confidence. One has no moments, and the results here are for another, which is ferromagnetic, with a net moment of 0.33 μB per formula unit (μ₀M = 0.057 T). The moments within atomic spheres, whose radii are about 0.4 of each atom's shortest bond and so grow with it, are Y 0.03 μB. DFT often gives a metal weak moments that the real one lacks, so these may not be real.", "This is the lowest state found from seven collinear starts. On the structure relaxed from parallel spins, rougher runs with fewer k-points give the states these energies in meV per Y: parallel, −3.6; no moments, 0. Orders with opposed moments between the atoms aren't ranked here, and may lie closer. With each relaxed and with the full k-points, the state without moments lies 3.2 meV per Y higher. Most of the moment lies outside the spheres of the atoms that count as magnetic, so these energies aren't couplings between those atoms' spins, and aren't counted as such.", "Band gap (vdW-DF3-opt2): none, so it is a metal. The density of states at the Fermi level, averaged over about 0.1 eV, is 0.67 per eV per atom. Its spin polarisation is 10%, in favour of the minority spin."]}, "run_times": {"this_calculation": ["VASP, vdW-DF3-opt2 single point, 9 runs (light settings): from 17 s (3 atoms, 392 k-points) to 2.8 min (6 atoms, 196 k-points, spin-polarised) on 16 vCPUs (AMD EPYC), summing to 8.8 min.", "The learned potential PET-OMat, finite-difference Hessian to precondition DFT's relaxation, 3 runs (3 atoms): 9 to 14 s each on 4 vCPUs, summing to 33 s.", "VASP, vdW-DF3-opt2 relaxation, 3 runs (3 atoms): from 47 s (256 k-points, 4 steps) to 3.8 min (1,728 k-points, spin-polarised, 3 steps) on 16 vCPUs, summing to 6.8 min.", "VASP, vdW-DF3-opt2 single point with band energies (3 atoms, 1,728 k-points, bands at 180 k-points, spin-polarised): 87 s on 16 vCPUs (AMD EPYC).", "Together these used 4.6 vCPU-hours."]}}